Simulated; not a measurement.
{"formula": "La4SiPBr2", "space_group": "P2/m", "property": "relaxed structure and formation energy", "method": {"name": "r²SCAN+rVV10", "program": "dft"}, "notes": ["A learned potential took the relaxation's first steps, and DFT finished it. No distortion of lower symmetry was looked for, except any that an order of spins or orbitals brings, so the crystal may be unstable against one.", "The hull is built from a list of measured and predicted phases of these elements, in the same method. Most of those were relaxed by a learned potential and then loosely by DFT, which in a few left the potential's cell as it was.", "The states at the Fermi level are averaged over about 0.1 eV.", "A label such as La1 counts that element's sites, in the structure's order.", "Our list of phases has no other structure of this formula, so none was compared."], "values": {"formation_energy_eV_per_atom": -1.59, "energy_above_hull_meV_per_atom": 0, "cohesive_energy_eV_per_atom": 5.12, "band_gap_eV": 0.0, "states_at_fermi_level_per_eV_per_atom": 0.48, "unenhanced_sommerfeld_coefficient_mJ_per_K2_per_mol_of_atoms": 1.14, "density_g_per_cm3": 5.48, "volume_Å3_per_atom": 29.34, "magnetic_order": "none", "dimensions_of_bonding": 3, "is_polar": false, "nearest_neighbours_Å": {"La–P": 2.92, "La–Si": 2.94, "La–Br": 3.23}, "neighbours": {"La1": "2 P at 2.92 Å, 1 Si at 2.94 Å, 3 Br (1 at 3.25 and 2 at 3.26 Å) and 3 La (1 at 3.95 and 2 at 4.00 Å)", "La2": "1 P at 2.92 Å, 2 Si at 2.95 Å, 3 Br (2 at 3.23 and 1 at 3.26 Å) and 3 La (2 at 4.00 and 1 at 4.04 Å)", "Si": "6 La (2 at 2.94 and 4 at 2.95 Å) [octahedron, angles 86 to 94°]", "P": "6 La at 2.92 Å", "Br1": "6 La at 3.26 Å", "Br2": "6 La (4 at 3.23 and 2 at 3.25 Å)"}, "lowest_mixture_of_other_formulas": [{"formula": "La6Si2PBr3", "space_group": "C2/m", "share_of_atoms": 0.6, "formation_energy_eV_per_atom": -1.506, "structure_is_from": "Alexandria"}, {"formula": "La8SiP3Br4", "space_group": "R-3m", "share_of_atoms": 0.4, "formation_energy_eV_per_atom": -1.718, "structure_is_from": "Alexandria"}], "energy_above_that_mixture_meV_per_atom": 0}, "structure": {"cell": {"a": 7.432, "b": 4.305, "c": 7.751, "beta": 108.8}, "sites": [["La", "2m", 0.2651, 0, 0.7879], ["La", "2n", 0.2416, 0.5, 0.2157], ["Si", "1a", 0, 0, 0], ["P", "1e", 0.5, 0.5, 0], ["Br", "1f", 0, 0.5, 0.5], ["Br", "1g", 0.5, 0, 0.5]], "relaxed_in": "r²SCAN+rVV10", "before_relaxation": {"source": "a calculated one from the Alexandria database", "space_group": "P2/m", "cell": {"a": 7.447, "b": 4.306, "c": 7.853, "beta": 108.47}, "sites": [["La", "2m", 0.2673, 0, 0.7915], ["La", "2n", 0.2409, 0.5, 0.2119], ["Si", "1a", 0, 0, 0], ["P", "1e", 0.5, 0.5, 0], ["Br", "1f", 0, 0.5, 0.5], ["Br", "1g", 0.5, 0, 0.5]]}}, "notes_on_the_results": {"notes": ["Through its 2 P and 3 Br, La1 shares edges with 8 La, and corners with 9 La (La–P/Br–La 83 to 180°). Through its 1 P and 3 Br, La2 shares edges with 5 La, and corners with 10 La (La–P/Br–La 83 to 180°). That count leaves out Si.", "The formation energy is relative to double hcp La, diamond Si, black P (measured enthalpies usually start from red P or else from white P, which lies higher) and solid Br₂.", "The relaxed crystal is itself among the listed phases, one from Alexandria.", "No lower state came from starting with parallel spins."], "on_the_method": {"known_error": "On compounds with a large volume per atom in our tests, it missed measured formation enthalpies by 0.06 eV per atom and volumes by 1.7% on average. Its competing phases and elements may have used any of our builds. Put on one zero, their energies agreed within 0.13 meV per atom in nine of ten, but about one magnetic run in fifty ended in another state."}}, "run_times": {"relaxation_and_ground_state": ["The learned potential PET-MAD, first guess at the structure, which DFT may not use (8 atoms): 10 s on 4 vCPUs (AMD EPYC).", "r²SCAN+rVV10 single point, 2 runs (8 atoms): 7 s (140 k-points, light settings) and 9 s (48 k-points, spin-polarised) on 4 vCPUs (AMD EPYC).", "r²SCAN+rVV10 single point, 3 runs (8 atoms): from 4 s (140 k-points, spin-polarised, light settings) to 7 s (384 k-points) on 16 vCPUs (AMD EPYC), summing to 16 s.", "r²SCAN+rVV10 relaxation (8 atoms, 168 k-points, 4 steps): 6 s on 16 vCPUs (AMD EPYC).", "r²SCAN+rVV10 single point with band energies (8 atoms, 200 k-points, bands at 281 k-points): 13 s on 16 vCPUs (Intel Xeon).", "Together these used 11 vCPU-minutes."]}}